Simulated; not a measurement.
{"formula": "GeS", "space_group": "P3m1", "property": "effective masses", "method": {"name": "r²SCAN+rVV10 without spin–orbit coupling or phonons, as the bare bands' conductivity masses, averaged over each edge's carriers at 300 K", "program": "The DFT code and BoltzTraP2 26.3.1", "known_error": "In our tests against HSE06 with spin–orbit coupling, r²SCAN's mean masses were 8% off for the electrons of 12 semiconductors and 13% off for the holes of nine, which were mostly too light."}, "notes": ["A carrier's mass is the harmonic mean over directions.", "The distance to the next band is the least at one k-point, among the states within 0.1 eV of the edge."], "caution": "The crystal's structure or ground state is in some doubt; see the notes after the results.", "structure": {"cell": {"a": 3.469, "c": 4.555}, "sites": [["Ge", "1a", 0, 0, 0], ["S", "1b", "1/3", "2/3", 0.2957]], "relaxed_in": "r²SCAN+rVV10", "starting_structure": "a calculated one from the Alexandria database"}, "values": {"electron_mass_mₑ": 0.42, "electron_masses_by_direction_mₑ": {"in the ab plane": 0.37, "along c": 0.58}, "electron_density_of_states_mass_mₑ": 0.75, "effective_density_of_conduction_states_at_300_K_per_cm3": 1.6e+19, "conduction_bottom_at": "H", "distance_to_the_next_conduction_band_eV": 2.76, "hole_mass_mₑ": 0.56, "hole_masses_by_direction_mₑ": {"in the ab plane": 2.4, "along c": 0.22}, "hole_density_of_states_mass_mₑ": 1.7, "effective_density_of_valence_states_at_300_K_per_cm3": 5.5e+19, "valence_top_at": "A", "distance_to_the_next_valence_band_eV": 1.77}, "measured": ["Measured on GeS (orthorhombic layered, Pnma): hole mass 1.59 m_e (along b, 77 K, ARPES).", "Measured on GeS (orthorhombic layered, Pnma): hole mass 2.44 m_e (along c, 77 K, ARPES)."], "ground_state": {"method": "r²SCAN+rVV10", "program": "dft", "energy_above_hull_meV_per_atom": 86, "magnetic_order": "none"}, "notes_on_the_results": {"notes": ["The remaining notes are on the crystal's structure and ground state.", "Another structure of this formula, a measured one (COD 2107064) in space group Pnma, lies 66 meV per atom below the crystal.", "At its size, the gap in r²SCAN+rVV10 is typically 20 to 40% too narrow, by our tests, and can be under half the real one."]}, "run_times": {"this_property": ["r²SCAN+rVV10 single point with band energies, 6 runs (2 atoms, 525 k-points): from 5 s (bands at 1 k-point) to 9 s (bands at 320 k-points) on 4 vCPUs, summing to 46 s.", "BoltzTraP2, band interpolation and Boltzmann transport (2 atoms, 2 bands, 593 irreducible k-points): 12 s on 4 vCPUs (AMD EPYC).", "Together these used 3.9 vCPU-minutes."]}}